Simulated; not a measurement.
{"formula": "TeO2", "space_group": "P2_12_12_1", "property": "point defect", "of": {"defect": "Sn on Te's site"}, "method": {"name": "HSE06 supercell at one k-point, with the atoms held where r²SCAN left them after a search in PBEsol, and corrected for its size", "program": "VASP 6.6.1, with our DFT code for the band gap and the permittivities, and pydefect 0.10.1 for the correction", "known_error": "This sort of defect wasn't checked systematically, but donors' levels deeper than 0.1 eV were 0.3 eV from measured ones on average, and anion vacancies' 0.5 eV."}, "notes": ["Charges from 0 to −2 were calculated, in a supercell of 48 atoms whose images lie 9.8 Å apart. There, at one mean-value k-point, away from Γ, VASP relaxed eight defect structures with PBEsol, and then, with r²SCAN, the best at each charge that the defect held. A relaxation stops, often at its first step in the second functional, once it is predicted to gain under 4 meV more in the first or 8 meV in the second, and that gain is counted. One that runs out of steps may have up to 50 meV left. The size correction (after Kumagai and Oba) uses a static permittivity of 11 to 22 by axis.", "Only the nearest neighbours are listed, so longer bonds may be left out.", "The remaining notes are on the crystal's structure and ground state.", "The gap in r²SCAN is typically 20 to 30% too narrow, by our tests.", "With spin–orbit coupling a gap in r²SCAN is usually too narrow, so it needn't be nearer the real one than the gap without."], "caution": "Some of these results are doubtful; see the notes after them.", "values": {"host_band_gap_eV": 4.25, "stable_charges": [0, -2], "further_charges_may_be_stable": true, "transition_levels": [{"charges": "0/-2", "above_valence_band_eV": 2.29, "below_conduction_band_eV": 1.95}]}, "structure": {"cell": {"a": 4.433, "b": 4.882, "c": 8.785}, "sites": [["Te", "4a", 0.1184, 0.0321, 0.3975], ["O", "4a", 0.1712, 0.2464, 0.2246], ["O", "4a", 0.2252, 0.3572, 0.5397]], "relaxed_in": "r²SCAN", "starting_structure": "a measured one from the Crystallography Open Database"}, "ground_state": {"method": "r²SCAN", "program": "our DFT code", "energy_above_hull_meV_per_atom": 0, "magnetic_order": "none"}, "notes_on_the_results": {"notes": ["VASP then ran HSE06 on three of the defect's structures and on the perfect cell, with the atoms held. Those are the states that were stable in r²SCAN or might become so, and the hybrid hasn't tested any other charge. The valence-band top is the perfect cell's highest level, moved by r²SCAN's step from its k-point to the true top, and the gap of 4.2 eV is HSE06's by our DFT code. These values leave out spin–orbit coupling, which narrows the ground state's gap by 0.13 eV.", "As the Fermi level rises through the gap, the defect's charge goes from 0 to −2. (0/−2) lies 2.29 eV above the valence-band top and 1.95 eV below the conduction-band bottom. It takes more than one electron at once, but there the charge −1 lies 0.00 eV higher, so near that a negative U isn't shown. No positive state was found to be stable in the gap.", "Counting from the valence-band top, the study from r²SCAN's energies, in the same gap, has (0/−1) at 2.13 eV; (−1/−2) at 2.19 eV.", "At a charge of −2, it has 4 O at 2.08 to 2.40 Å, where Te had 4 O at 1.86 to 2.18 Å, and lies 0.3 Å off the site. At a charge of 0, it has 5 O at 1.94 to 2.35 Å, where Te had 4 O at 1.86 to 2.18 Å, and lies 0.4 Å off the site, and one O atom has moved 0.9 Å off its site.", "No run was made at a positive charge, since the search stops where PBEsol shows no level of the defect's own for more holes, so such a state isn't ruled out.", "HSE06 often makes so wide a gap too narrow, by a few tenths of an eV or, in the widest, by over 2 eV, so levels may lie further from one edge or both than is given, and one just inside the true gap may be missed."]}, "run_times": {"this_property": ["Our DFT code, r²SCAN single point (12 atoms, 48 k-points): 8 s on 4 vCPUs (AMD EPYC).", "Our DFT code, HSE06 single point with band energies (12 atoms, 32 k-points, bands at 4 k-points): 43 s on 16 vCPUs (AMD EPYC).", "Our DFT code, r²SCAN single point with band energies (12 atoms, 108 k-points, bands at 4 k-points): 9 s on 4 vCPUs (AMD EPYC).", "Our DFT code, r²SCAN DFPT Γ-point phonons, permittivity and Born charges with their ground state (12 atoms, 48 k-points, further k-points of its own for the field's response): 21 s on 16 vCPUs (AMD EPYC).", "pydefect, finite-size charge corrections, 9 runs: 2 to 3 s each on 4 vCPUs, summing to 19 s.", "Its runs, timed or not, include those on the perfect crystal, and the semilocal search for the defect's structures."]}}